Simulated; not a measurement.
{"formula": "Ta4V3Rh", "space_group": "P4/mmm", "property": "Bader charges", "method": {"name": "r²SCAN, with Bader's analysis of the density", "program": "our DFT code", "known_error": "In our tests on over 100 crystals, our DFT code's and VASP's mean charges of an element differed by 0.01 e in the median, and by about 0.3 e at most, in perchlorates, where our DFT code's match a calculation with all the electrons."}, "notes": ["Sites are numbered by element in the order of the structure's list, and are given only where an element's atoms differ by 0.05 e or more.", "A Bader charge is not an oxidation state: in a salt it's usually smaller, and in an alloy it also counts how the atoms share the space.", "Our own script averages the atoms' charges, and gives any maximum of the density on a bond between two like atoms of a non-metal or metalloid to those atoms.", "Electrons between the atoms, as in an electride, count as an atom's unless the density has a maximum there.", "The values leave out spin–orbit coupling.", "The remaining notes are on the crystal's structure and ground state.", "r²SCAN can give a metal moments that are too large, or that the real one lacks, and can choose the wrong order."], "values": {"mean_charges_e": {"Ta": 0.18, "V": 0.32, "Rh": -1.68}, "charges_of_unlike_sites_e": {"V1": 0.36, "V2": 0.33, "V3": 0.27}, "mean_basin_volumes_Å3": {"Ta": 17.2, "V": 12.2, "Rh": 19.8}}, "structure": {"cell": {"a": 4.449, "c": 6.321}, "sites": [["Ta", "4i", 0, 0.5, 0.2461], ["V", "1a", 0, 0, 0], ["V", "1b", 0, 0, 0.5], ["V", "1c", 0.5, 0.5, 0], ["Rh", "1d", 0.5, 0.5, 0.5]], "relaxed_in": "r²SCAN", "starting_structure": "a calculated one from the Alexandria database"}, "ground_state": {"method": "r²SCAN", "program": "our DFT code", "energy_above_hull_meV_per_atom": 66, "magnetic_order": "antiferromagnetic"}, "run_times": {"this_property": ["Our DFT code, r²SCAN single point with Bader charges (16 atoms, 384 k-points, spin-polarised): 47 s on 16 vCPUs (Intel Xeon)."]}}